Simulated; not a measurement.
{"formula": "CaCl2", "space_group": "Pnnm", "property": "relaxed structure and ground state", "method": {"name": "r²SCAN+D4", "program": "dft", "in_general": "The crystal is relaxed with density functional theory in a plane-wave PAW code, using r²SCAN+D4, with spin. That is r²SCAN, a meta-GGA functional, with the D4 correction for dispersion forces. DFT starts from a learned potential's guess (PET-MAD or PET-OMat) where that lies near the starting structure, and from the starting structure too where the guess goes far. A few collinear magnetic orders are tried wherever a moment survives, and the relaxation keeps the starting symmetry unless such an order lowers it. All this is at 0 K, for perfectly ordered crystals, without zero-point energy, spin–orbit coupling or a Hubbard U. D4 adds an attraction between pairs of atoms, whose strength goes by their elements, their numbers of neighbours and their estimated charges, and a term for triples. For many elements the pairs' strength can change abruptly with the number of neighbours, which put steps of up to 40 meV per atom in the energies of their measured crystals as we scaled the cells. Such steps turned up with Be, Na, Mg, K, Ca, Cr, Mn, Fe, Co, Ni, Rb, Sr, Tc, Ru, Pd, In, Sn, Cs, Ba, Eu, Re, Os, Tl and Pb, though seldom with some of them. Smaller ones, of up to about 7 meV per atom, also turned up with some of the other elements, most often Mo and W."}, "notes": ["The dispersion term of r²SCAN+D4 can change abruptly with an atom's number of neighbours. As we scaled measured crystals' cells, this put steps of up to 25 meV per atom in the energies of some with Ca. We didn't check this crystal or its elements' references for such a step. One could make its cell and energy wrong."], "values": {"volume_Å3_per_atom": 27.62, "density_g_per_cm3": 2.22, "formation_energy_eV_per_atom": -2.795, "band_gap_eV": 6.06, "least_direct_gap_eV": 6.07, "magnetic_order": "none"}, "structure": {"cell": {"a": 6.189, "b": 6.467, "c": 4.14}, "sites": [["Ca", "2a", 0, 0, 0], ["Cl", "4g", 0.2664, 0.3376, 0]], "relaxed_in": "r²SCAN+D4", "starting_structure": "a measured one from the Crystallography Open Database", "before_relaxation": {"space_group": "Pnnm", "cell": {"a": 6.24, "b": 6.43, "c": 4.2}, "sites": [["Ca", "2a", 0, 0, 0], ["Cl", "4g", 0.275, 0.325, 0]]}}, "measured": ["Measured at an unlisted temperature: a = 6.240 Å, b = 6.430 Å and c = 4.200 Å (Zeitschrift für Kristallographie 90, 374, 1935; COD 1011280). Cells that old were often given in kX units, and so may be 0.2% too short. The relaxed volume is 1.7% smaller. In the measured cell, the relaxed fractional coordinates put every atom within 0.10 Å of its measured place."], "notes_on_the_results": {"notes": ["Relaxed CaCl₂: space group Pnnm, 6 atoms in the primitive cell, 27.62 Å³ per atom, 2.22 g/cm³", "Neighbours: Ca has 6 Cl (4 at 2.73 and 2 at 2.74 Å) [CaCl₆ octahedron, angles 82 to 98°]. Cl has 3 Ca (2 at 2.73 and 1 at 2.74 Å).", "Formation energy: −2.795 eV per atom, from fcc Ca (space group Fm-3m) and Cl₂ molecules.", "Magnetism: no moments survive from a start with parallel spins.", "Band gap (r²SCAN+D4): 6.06 eV, indirect, from a point near k = (0.27, 0, 0) to Γ. At their nearest, the two edges' k-points lie 0.27 Å⁻¹ apart. The least direct gap is 6.07 eV, at Γ. Here k is in the reciprocal axes of the conventional cell."]}, "run_times": {"this_calculation": ["r²SCAN+D4 single point, 2 runs (6 atoms): 5 s (54 k-points, spin-polarised) and 8 s (240 k-points) on 4 vCPUs (Intel Xeon).", "r²SCAN+D4 relaxation (6 atoms, 54 k-points, 5 steps): 6 s on 4 vCPUs (Intel Xeon).", "r²SCAN+D4 single point with band energies, 2 runs (6 atoms, 54 k-points): 3 s (bands at 11 k-points) and 5 s (bands at 87 k-points) on 4 vCPUs (AMD EPYC).", "Together these used 1.8 vCPU-minutes."]}}